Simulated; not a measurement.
{"formula": "Ag3In(IO3)6", "space_group": "P-1", "property": "orbital make-up of the electronic states", "method": {"name": "r²SCAN, with Löwdin's projections of the states", "program": "our DFT code", "known_error": "In our tests on 61 crystals, our DFT code and VASP agreed within 0.05 eV on a centre and 1 point on a share nine times in ten, but another choice of orbitals often changes a share by 10 to 60% of itself, and typically moves a centre by 0.1 eV, or by 0.3 for an early metal's d and 0.7 for a metal's p."}, "notes": ["Our DFT code projects the states on free atoms' orbitals, made orthogonal by Löwdin's method, and our own script averages over energy, so counts and shares are approximate.", "A shell's centre is the mean energy of the middle 80% of its filled states, over all its element's atoms, and its marks are the means around their 10% and 90% points. Its count includes its share of the bonds, so a formally empty shell has one too.", "What a shell has below the lowest energy that is counted, as in the 2s bands of N, O and F, is left out, so its count can be short.", "Energies are from the valence-band top, and states are counted down to −12 eV, or −17 for In 5s. A shell may have gaps between its marks, so its centre is a mean and needn't be a level. Weight in a distant band can pull a mark far out, and the centre too.", "The shares of the highest filled and the lowest empty state are means over any states that are degenerate with them. Those within 0.3 eV can differ, since a flatter band nearby can outweigh that state.", "The rest of the states lies in shells that aren't named, such as most elements' outer s, or in no orbital, as between the atoms. Most metals' empty p shells aren't projected on, so their neighbours' counts and shares take in part of that weight.", "These states are calculated without spin–orbit coupling, which would split I 5p and In 5p.", "The remaining notes are on the crystal's structure and ground state.", "r²SCAN puts Cu's and Ag's filled d levels too high, so such a compound's gap is typically 0.8 to 1.5 eV too narrow, and can close.", "With spin–orbit coupling a gap in r²SCAN is usually too narrow, so it needn't be nearer the real one than the gap without."], "caution": "The crystal's structure or ground state is in some doubt; see the notes after the results.", "structure": {"cell": {"a": 8.087, "b": 10.443, "c": 11.128, "alpha": 74.99, "beta": 89.75, "gamma": 75.46}, "sites": [["Ag", "1a", 0, 0, 0], ["Ag", "1f", 0.5, 0, 0.5], ["Ag", "2i", 0.0732, 0.6112, 0.0926], ["Ag", "2i", 0.3851, 0.4003, 0.3754], ["In", "1b", 0, 0, 0.5], ["In", "1d", 0.5, 0, 0], ["I", "2i", 0.04, 0.6173, 0.6028], ["I", "2i", 0.1718, 0.2002, 0.1621], ["I", "2i", 0.2337, 0.807, 0.281], ["I", "2i", 0.2662, 0.196, 0.6888], ["I", "2i", 0.3246, 0.8112, 0.7521], ["I", "2i", 0.472, 0.3799, 0.9196], ["O", "2i", 0.0443, 0.785, 0.8945], ["O", "2i", 0.0453, 0.8231, 0.1826], ["O", "2i", 0.0397, 0.1969, 0.4234], ["O", "2i", 0.0541, 0.4186, 0.2469], ["O", "2i", 0.1418, 0.3931, 0.4895], ["O", "2i", 0.1431, 0.9549, 0.3442], ["O", "2i", 0.2128, 0.6673, 0.4099], ["O", "2i", 0.2064, 0.3393, 0.0362], ["O", "2i", 0.2363, 0.9553, 0.6088], ["O", "2i", 0.2709, 0.0541, 0.0958], ["O", "2i", 0.2746, 0.3376, 0.7512], ["O", "2i", 0.3142, 0.6687, 0.6896], ["O", "2i", 0.3472, 0.0486, 0.8266], ["O", "2i", 0.3592, 0.5897, 0.1857], ["O", "2i", 0.4218, 0.618, 0.9341], ["O", "2i", 0.4422, 0.8074, 0.0421], ["O", "2i", 0.4586, 0.1819, 0.6025], ["O", "2i", 0.4556, 0.1924, 0.285]], "relaxed_in": "r²SCAN", "starting_structure": "a measured one from the Crystallography Open Database"}, "values": {"filled_shells": {"Ag 4d": {"electrons_per_atom": 9.9, "centre_eV": -1.26, "lower_mark_eV": -2.8, "upper_mark_eV": -0.4}, "In 5s": {"electrons_per_atom": 0.5, "centre_eV": -6.86, "lower_mark_eV": -10.6, "upper_mark_eV": -3.6}, "In 5p": {"electrons_per_atom": 0.7, "centre_eV": -5.06, "lower_mark_eV": -7.4, "upper_mark_eV": -2.5}, "I 5p": {"electrons_per_atom": 2.2, "centre_eV": -5.93, "lower_mark_eV": -7.3, "upper_mark_eV": -2.6}, "O 2p": {"electrons_per_atom": 4.9, "centre_eV": -3.34, "lower_mark_eV": -6.5, "upper_mark_eV": -1.5}}, "shares_within_0.3_eV_of_the_valence_band_top_percent": {"Ag 4d": 63, "O 2p": 31, "I 5p": 2, "the rest": 4}, "shares_within_0.3_eV_of_the_conduction_band_bottom_percent": {"I 5p": 51, "O 2p": 24, "In 5s": 5, "In 5p": 2, "the rest": 17}, "shares_of_the_highest_filled_state_percent": {"Ag 4d": 61, "O 2p": 34, "I 5p": 1, "the rest": 4}, "shares_of_the_lowest_empty_state_percent": {"I 5p": 56, "O 2p": 23, "In 5p": 3, "the rest": 17}}, "ground_state": {"method": "r²SCAN", "program": "our DFT code", "energy_above_hull_meV_per_atom": 5, "magnetic_order": "none"}, "notes_on_the_results": {"notes": ["The remaining notes are on the crystal's structure and ground state.", "The ground state's band edges weren't searched for again with spin–orbit coupling, so its gap with that may be too wide."]}, "run_times": {"this_property": ["Our DFT code, r²SCAN single point with density of states (56 atoms, 36 k-points, 252-point k-mesh for the density of states): 20 min on 16 vCPUs (Intel Xeon)."]}}